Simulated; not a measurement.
{"formula": "NaTlYCl5", "space_group": "C2/c", "property": "Bader charges", "method": {"name": "r²SCAN+rVV10, with Bader's analysis of the density", "program": "our DFT code", "known_error": "In our tests on over 100 crystals, our DFT code's and VASP's mean charges of an element differed by 0.01 e in the median, and by about 0.3 e at most, in perchlorates, where our DFT code's match a calculation with all the electrons."}, "notes": ["A Bader charge is not an oxidation state: in a salt it's usually smaller, and in an alloy it also counts how the atoms share the space.", "Our own script averages the atoms' charges, and gives any maximum of the density on a bond between two like atoms of a non-metal or metalloid to those atoms.", "The values leave out spin–orbit coupling.", "The remaining notes are on the crystal's structure and ground state.", "The gap of a halide in r²SCAN+rVV10 is typically 25 to 35% too narrow, by our tests.", "With spin–orbit coupling a gap in r²SCAN+rVV10 is usually too narrow, so it needn't be nearer the real one than the gap without."], "values": {"mean_charges_e": {"Na": 0.88, "Tl": 0.79, "Y": 2.19, "Cl": -0.77}, "mean_basin_volumes_Å3": {"Na": 10.1, "Tl": 33.4, "Y": 13.9, "Cl": 35.1}}, "structure": {"cell": {"a": 8.286, "b": 12.343, "c": 9.597, "beta": 105.17}, "sites": [["Na", "4e", 0, 0.33, 0.25], ["Tl", "4e", 0, 0.6397, 0.25], ["Y", "4a", 0, 0, 0], ["Cl", "4e", 0, 0.9061, 0.25], ["Cl", "8f", 0.1236, 0.1853, 0.1085], ["Cl", "8f", 0.1908, 0.4355, 0.4756]], "relaxed_in": "r²SCAN+rVV10", "starting_structure": "a calculated one from the Alexandria database"}, "ground_state": {"method": "r²SCAN+rVV10", "program": "our DFT code", "energy_above_hull_meV_per_atom": 68, "magnetic_order": "none"}, "run_times": {"this_property": ["Our DFT code, r²SCAN+rVV10 single point with Bader charges (16 atoms, 96 k-points): 24 s on 16 vCPUs (Intel Xeon)."]}}